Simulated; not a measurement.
{"formula": "CeNdGeCl2", "space_group": "P3m1", "property": "magnetic ground state among collinear orders", "method": {"name": "r²SCAN+rVV10", "program": "our DFT code", "known_error": "On compounds of Ce, Yb and the actinides in our tests, it told rightly whether a magnet has a net moment or is an antiferromagnet in 29 of 41, and gave moments to 30 of 43 that have no magnetic order. Its competing phases and elements may have used any of our builds. Put on one zero, their energies agreed within 0.13 meV per atom in nine of ten, but about one magnetic run in fifty ended in another state."}, "notes": ["The moments are spins alone, and a site's is that within a sphere whose radius is about 0.4 of its atom's shortest bond.", "Nd is calculated as trivalent, with its 4f electrons held in the core, so their moment and levels are left out. Its PAW file is pslibrary's, regenerated with an added f projector that was set by agreement with VASP.", "Beside the open 4f shell of trivalent Ce, Eu or Yb, the gap in r²SCAN+rVV10 usually opens at the 4f levels, and was 4 to 8 times too narrow in our tests on five oxides.", "The moment on Ce is the spin alone, without the orbital moment, which opposes the spin and is usually larger."], "caution": "Some of these results are doubtful; see the notes after them.", "structure": {"cell": {"a": 4.295, "c": 8.934}, "sites": [["Ce", "1a", 0, 0, 0], ["Nd", "1b", "1/3", "2/3", 0.3776], ["Ge", "1c", "2/3", "1/3", 0.1897], ["Cl", "1a", 0, 0, 0.5481], ["Cl", "1b", "1/3", "2/3", 0.8304]], "relaxed_in": "r²SCAN+rVV10", "starting_structure": "a calculated one from the Open Quantum Materials Database"}, "values": {"magnetic_order_without_the_4f_moments_of_Nd": "antiferromagnetic", "kind_of_order_is_decided_in_this_method": true, "net_moment_without_the_4f_moments_of_Nd_μB_per_formula_unit": 0.0, "site_moments_without_the_4f_moments_of_Nd_μB": {"Ce": [1.01, -1.01]}, "list_of_orders": [{"order": "the ground state's order (spins opposed in 2/3 of the Ce–Ce pairs at 4.30 Å, 1/3 at 7.44 Å and all at 8.93 Å)", "energy_meV_per_magnetic_atom": -1.4}, {"order": "spins opposed in 2/3 of the Ce–Ce pairs at 4.30 Å, 2/3 at 7.44 Å and none at 8.93 Å", "energy_meV_per_magnetic_atom": -1.0}, {"order": "spins opposed in 2/3 of the Ce–Ce pairs at 4.30 Å, 2/3 at 7.44 Å and all at 8.93 Å", "energy_meV_per_magnetic_atom": -1.0}, {"order": "parallel spins", "energy_meV_per_magnetic_atom": 0}]}, "ground_state": {"method": "r²SCAN+rVV10", "program": "our DFT code", "energy_above_hull_meV_per_atom": 0}, "notes_on_the_results": {"notes": ["By their coarse meshes of k-points, the list's energies can be several meV off.", "The crystal's relaxation moved far from the starting structure.", "r²SCAN leaves the 4f electron of trivalent Ce at the Fermi level, which can make an insulator a metal. A partly filled 4f shell has several states in r²SCAN, and a calculation can end in one that is up to 0.1 eV per atom above the lowest. Nd is really divalent in salts such as its diiodide, but is held trivalent here. So this crystal may really lie above a mixture that holds Nd²⁺.", "Spins are opposed in 2/3 of the Ce–Ce pairs at 4.29 Å.", "This is the lowest state found from nine collinear starts. The list's distances and energies, per Ce, are from rougher runs with fewer k-points, on the structure relaxed from parallel spins. With the two compared states relaxed and with the full k-points, this state lies 1.4 meV per Ce below parallel spins. The list leaves out further states, from 0.0 up."]}}